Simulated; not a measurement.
{"formula": "K2PdBr4", "space_group": "P4/mmm", "property": "band gap's change with temperature", "method": {"name": "the non-adiabatic theory of Allen, Heine and Cardona, with r²SCAN's electrons and harmonic phonons from displaced atoms in a supercell", "program": "VASP 6.6.1, with our DFT code for the Born charges, the electronic permittivity and the expansion's effect on the gap; UPET 0.3.1 for the learned potentials; phonopy 4.13.0 to test the phonons; and our own scripts for the force constants, the longest polar waves, Fröhlich's estimate and the expansion", "known_error": "In our tests on tetrahedral group IV, III–V and II–VI semiconductors, 12 slopes near 300 K were typically 12% off measurement, mostly too gentle, and 15 zero-point shifts 40% off (most against the values in Miglio et al., arXiv:2011.12765), mostly too large in size, but other crystals may err far more: in LiH the method missed nearly all of the gap's measured fall from 0 to 300 K."}, "notes": ["Each shift, and each change of the cell, is from the static crystal, whose atoms are at rest. A band edge's shift is positive upward in energy. The edges' wave vectors are the ground state's, and a real or warm crystal may order its valleys otherwise. Excitons, spin–orbit coupling and the phonons' anharmonicity are left out.", "The thermal expansion is by the quasi-harmonic approximation to first order, in the learned potential PET-OMAD, on a structure that the potential relaxed and DFT didn't. Its strains are put on the cell that is given, and DFT gives their effect on the gap.", "Such potentials' expansions are typically 10 to 20% off measurement, and sometimes far more, and they often err on which axis expands more.", "The phonons were calculated in one supercell, of 56 atoms and with one wave vector for its electrons, and interpolated to a mesh of 12×12×20, with a correction for longer polar waves.", "A broadening of the levels by 20 meV leaves the polar phonons' part of the slope unsure by about 20%, and usually too steep.", "The vibrations are calculated without rVV10, in the cell that was relaxed with it.", "Fröhlich's binding, αħω, is what the field of the polar phonons alone would give a carrier at its band edge, and is only for comparison. Its mass is the square of the mean of √m over directions and over the edge's bands, a polar phonon's energy from the edge.", "The remaining notes are on the crystal's structure and ground state.", "In our tests on compounds of Rh, Ir, Pd, Pt or Au with oxygen or a halogen, the gap in r²SCAN+rVV10 was typically 30 to 50% narrower than HSE06's, which may itself be too wide."], "caution": "Some of these results are doubtful; see the notes after them.", "values": {"slope_at_300_K_meV_per_K": null, "zero_point_shift_meV": null, "shift_at_300_K_meV": null, "change_from_0_to_300_K_meV": null, "band_gap_at_300_K_in_r²SCAN+rVV10_eV": null, "by_vibrations_at_a_fixed_lattice": {"slope_at_300_K_meV_per_K": -1.25, "zero_point_shift_meV": -197, "shift_at_300_K_meV": -482}, "valence_edge_at_a_fixed_lattice": {"at": "X", "slope_at_300_K_meV_per_K": 0.7, "zero_point_shift_meV": 113, "shift_at_300_K_meV": 275}, "conduction_edge_at_a_fixed_lattice": {"at": "M", "slope_at_300_K_meV_per_K": -0.55, "zero_point_shift_meV": -84, "shift_at_300_K_meV": -206}, "frohlich_coupling": {"hole": 7.0, "electron": 3.5}, "frohlich_binding_meV": {"hole": 116, "electron": 60}, "frohlich_mass_m_e": {"hole": 3.8, "electron": 0.94}, "mean_electronic_permittivity": 3.1, "mean_static_permittivity": 5.0, "mean_polar_phonon_meV": 17, "mean_phonon_meV": 14, "rms_displacement_along_one_axis_pm": {"K": {"0 K": 6.8, "300 K": 16.6}, "Br": {"0 K": 5.4, "300 K": 15.8}, "Pd": {"0 K": 4.4, "300 K": 13.9}}}, "structure": {"cell": {"a": 7.362, "c": 4.205}, "sites": [["K", "2e", 0, 0.5, 0.5], ["Pd", "1a", 0, 0, 0], ["Br", "4j", 0.2358, 0.2358, 0]], "relaxed_in": "r²SCAN+rVV10", "starting_structure": "a measured one from the Crystallography Open Database"}, "ground_state": {"method": "r²SCAN+rVV10", "program": "our DFT code", "energy_above_hull_meV_per_atom": 0, "band_gap_eV": 1.34, "magnetic_order": "none"}, "notes_on_the_results": {"notes": ["The expansion changes the volume by +0.79% at 0 K and +4.26% at 300 K, by which temperature it has changed a by +1.20% and c by +1.79%.", "That would move the gap by +12 meV at 0 K and +61 meV at 300 K, with a slope of +0.180 meV/K.", "A check by a second learned potential gave no usable result.", "With that expansion the gap's shifts at 0 and 300 K would be −185 and −420 meV, with a slope of −1.070 meV/K. Those totals are too unsure to be among the values, and the shifts at a fixed lattice aren't those of a real crystal.", "Halving that mesh moves the shifts at 0 and 300 K by 22 and 13 meV, and the slope by 0.15 meV/K.", "Another valley lies close to the valence edge, and may shift differently.", "A hole couples so strongly that it may well trap itself, which this theory leaves out.", "In VASP's runs for the vibrations, the gap between the wave vectors of the ground state's edges is 1.34 eV before any shift."]}, "run_times": {"this_property": ["Our DFT code, r²SCAN single point (7 atoms, 90 k-points): 8 s on 4 vCPUs (Intel Xeon).", "Our DFT code, r²SCAN DFPT permittivity and Born charges with their ground state (7 atoms, 90 k-points, further k-points of its own for the field's response): 12 s on 16 vCPUs (AMD EPYC).", "The learned potential PET-OMAD, relaxation, and quasi-harmonic phonons in supercells (7-atom unit cell): 94 s on 4 vCPUs (AMD EPYC).", "Our DFT code, r²SCAN+rVV10 single point, 4 runs (7 atoms, 160 k-points): 10 to 15 s each on 4 vCPUs (Intel Xeon), summing to 48 s.", "Our DFT code, r²SCAN+rVV10 single point with band energies, 7 runs (7 atoms, 54 k-points): from 6 s (bands at 13 k-points) to 15 s (bands at 31 k-points) on 4 vCPUs, summing to 73 s.", "The learned potential PET-MAD, relaxation, and quasi-harmonic phonons in supercells (7-atom unit cell): 96 s on 4 vCPUs (Intel Xeon)."]}}